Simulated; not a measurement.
{"formula": "Mn2Fe5Al", "space_group": "I4/mmm", "property": "magnetic ground state among collinear orders", "method": {"name": "r²SCAN", "program": "dft", "known_error": "On metals of V to Ni other than oxides and halides in our tests, it told rightly whether a magnet has a net moment or is an antiferromagnet in 82 of 96, made strong magnets' net moments 14% too large on average, and gave moments to 13 of 22 that have no magnetic order. Its competing phases and elements may have used one too. Put on one zero, their energies agreed within 0.13 meV per atom in nine of ten, but about one magnetic run in fifty ended in another state."}, "notes": ["The moments are spins alone, and a site's is that within a sphere whose radius is about 0.4 of its atom's shortest bond.", "A label such as Fe1 counts that element's sites, in the structure's order.", "Moments that are too large can reverse the polarisation's sign, as they do in iron.", "r²SCAN puts the magnetic metals Cr, Fe and Co too low in energy beside many of their compounds, so one that has been made can seem unstable, most of all where that element is among its competing phases.", "In our tests r²SCAN made most magnetic metals' net moments too large, a few by over half. A weak moment can be several times too large, and even a large one may not be real."], "caution": "Some of these results are doubtful; see the notes after them.", "structure": {"cell": {"a": 3.556, "c": 15.736}, "sites": [["Mn", "4e", 0, 0, 0.2473], ["Fe", "2a", 0, 0, 0], ["Fe", "8g", 0, 0.5, 0.1225], ["Al", "2b", 0, 0, 0.5]], "relaxed_in": "r²SCAN", "starting_structure": "a calculated one from the Alexandria database"}, "values": {"magnetic_order": "ferrimagnetic", "kind_of_order_is_decided_in_this_method": true, "net_moment_μB_per_formula_unit": 12.42, "magnetisation_T": 1.45, "site_moments_μB": {"Mn": [3.29, -3.53], "Fe1": 2.72, "Fe2": [2.75, 2.58], "Al": -0.14}, "spin_polarisation_at_fermi_level_percent": -45, "list_of_orders": [{"order": "the ground state's order (spins opposed in none of the Fe1–Fe2 pairs at 2.56 Å, half of the Fe2–Mn pairs at 2.62 Å and half at 2.64 Å)", "energy_meV_per_magnetic_atom": -17.4}, {"order": "spins opposed in none of the Fe1–Fe2 pairs at 2.56 Å, none of the Fe2–Mn pairs at 2.62 Å and all at 2.64 Å", "energy_meV_per_magnetic_atom": -7.8}, {"order": "parallel spins", "energy_meV_per_magnetic_atom": 0}, {"order": "Fe opposed to Mn (spins opposed in none of the Fe1–Fe2 pairs at 2.56 Å, all of the Fe2–Mn pairs at 2.62 Å and all at 2.64 Å)", "energy_meV_per_magnetic_atom": 44}, {"order": "spins opposed in all of the Fe1–Fe2 pairs at 2.56 Å, none of the Fe2–Mn pairs at 2.62 Å and none at 2.64 Å", "energy_meV_per_magnetic_atom": 136}]}, "ground_state": {"method": "r²SCAN", "program": "dft", "energy_above_hull_meV_per_atom": 59}, "notes_on_the_results": {"notes": ["By their coarse meshes of k-points, the list's energies can be several meV off.", "The polarisation is averaged over about 0.1 eV, and is negative since it favours the minority spin.", "The crystal's relaxation moved far from the starting structure.", "Spins are opposed in all of the Mn–Mn pairs at 2.52 Å and in none of the Fe1–Fe2 pairs at 2.62 Å.", "This is the lowest state found from 43 collinear starts. The list's distances and energies, per Mn or Fe atom, are from rougher runs with fewer k-points, on one structure from earlier in the search, far from the final one. With the two compared states relaxed and with the full k-points, this state lies 69 meV per Mn or Fe atom below parallel spins. The list leaves out further states, from +64 up.", "By our own fit to the orders' energies, the couplings compete. So a non-collinear order, which this search leaves out, may be lower.", "In its magnetic order, a distortion shifts atoms by up to 0.05 Å, which is averaged out in the structure that is given."]}}